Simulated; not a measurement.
{"formula": "CaHf2Rh3", "space_group": "P4/mmm", "property": "surface energy and work function", "of": {"face": "(1 0 0)", "termination": "half a plane of Rh, with CaHf2 at 1.62 Å beneath it as cut"}, "method": {"name": "r²SCAN on a slab", "program": "dft", "known_error": "In our r²SCAN tests, work functions were 0.2 eV too low on average and up to 0.7 (37 faces of 16 crystals), and five elements' mean surface energies within 21% of measurement; compounds' are untested."}, "notes": ["The surface stress is rough: in our test on one face of a metal, it went from 0.8 to 1.9 N/m with the mesh and the thickness.", "The cut leaves half of one plane on each side, and a face that ends in a whole plane can have very different values.", "The cut breaks 23.5 Hf–Rh (2.69 to 2.85 Å), 23.5 Rh–Rh (3.10 to 3.24 Å), 11.8 Ca–Rh (3.14 Å), 5.9 Hf–Hf (3.24 Å) and 2.9 Ca–Ca (3.24 Å) bonds per nm², for the two new faces together.", "The slab is bare and stoichiometric. A learned potential (PET-OMat) chose its cut and starting positions, from which r²SCAN relaxed it. A reconstruction may have been missed, and no other thickness was tried.", "The values leave out spin–orbit coupling."], "values": {"surface_energy_J_per_m2": 1.89, "work_function_eV": 3.6, "tensile_surface_stress_averaged_over_directions_N_per_m": 0.8, "outer_atoms_move_out_from_slab_middle_A": {"Rh": -0.34}}, "structure": {"cell": {"a": 3.243, "c": 10.481}, "sites": [["Ca", "1a", 0, 0, 0], ["Hf", "2g", 0, 0, 0.3387], ["Rh", "1d", 0.5, 0.5, 0.5], ["Rh", "2h", 0.5, 0.5, 0.2042]], "relaxed_in": "r²SCAN", "starting_structure": "a calculated one from the Open Quantum Materials Database", "slab": {"atoms": 60, "thickness_A": 16.2, "surface_cell": {"a": 6.49, "b": 10.97, "gamma": 72.8}}}, "ground_state": {"method": "r²SCAN", "program": "dft", "energy_above_hull_meV_per_atom": 0, "magnetic_order": "none"}, "notes_on_the_results": {"notes": ["Another cut of this face gives 2.14 J/m², as the mean of its two sides.", "Another cut of this face gives 2.07 J/m²."]}, "run_times": {"this_property": ["The learned potential PET-OMat, first guess at the structure, which DFT may not use (6 atoms): 6 s on 4 vCPUs (AMD EPYC).", "The learned potential PET-OMat, screening and relaxations of candidate slabs, 3 runs (at most 112 atoms): from 48 s (1 face) to 3.0 min (14 faces) on 16 vCPUs, summing to 4.8 min.", "r²SCAN relaxation in a fixed cell, 6 runs (cell with vacuum): from 13 s (12 atoms, 64 k-points, 4 steps) to 5.8 min (60 atoms, 24 k-points, 5 steps) on 16 vCPUs (Intel Xeon), summing to 20 min.", "r²SCAN single point, 3 runs: from 74 s (12 atoms, 144 k-points, cell with vacuum) to 95 s (6 atoms, 1,785 k-points) on 4 vCPUs (Intel Xeon), summing to 4.1 min.", "r²SCAN single point, 8 runs: from 23 s (12 atoms, 1,008 k-points) to 5.0 min (60 atoms, 45 k-points, cell with vacuum) on 16 vCPUs, summing to 17 min.", "Together these used 11 vCPU-hours.", "These runs were for 6 cuts of its faces together."]}}